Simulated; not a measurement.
{"formula": "Zr9Re4P", "space_group": "P6_3/mmc", "property": "magnetic ground state among collinear orders", "method": {"name": "r²SCAN", "program": "dft", "known_error": "On metals with no moment on V to Ni or in an f shell in our tests, it told rightly whether a magnet has a net moment or is an antiferromagnet in 4 of 7, gave moments to 7 of 18 that have no magnetic order, and made weak magnets' moments several times too large. Its competing phases and elements may have used any of our builds. Put on one zero, their energies agreed within 0.13 meV per atom in nine of ten, but about one magnetic run in fifty ended in another state."}, "notes": ["The moments are spins alone, and a site's is that within a sphere whose radius is about 0.4 of its atom's shortest bond.", "A label such as Zr1 counts that element's sites, in the structure's order.", "The values with spin–orbit coupling rest on a further run, with no atom moved and the spins started along c. All the others leave it out.", "The polarisation is averaged over about 0.1 eV."], "caution": "Some of these results are doubtful; see the notes after them.", "values": {"magnetic_order": "ferromagnetic", "kind_of_order_is_decided_in_this_method": false, "net_moment_μB_per_formula_unit": 0.69, "magnetisation_T": 0.029, "site_moments_μB": {"Zr1": 0.05, "Zr2": 0.04}, "spin_polarisation_at_fermi_level_percent": 3, "with_spin_orbit": {"net_spin_moment_μB_per_formula_unit": 0.63}, "without_it_on_the_same_k_points": {"net_spin_moment_μB_per_formula_unit": 0.77}, "list_of_orders": [{"order": "parallel spins", "energy_meV_per_magnetic_atom": 0}, {"order": "no moments", "energy_meV_per_magnetic_atom": 0.5}]}, "structure": {"cell": {"a": 8.584, "c": 8.737}, "sites": [["Zr", "6h", 0.5379, 0.0758, 0.25], ["Zr", "12k", 0.1963, 0.3926, 0.0484], ["Re", "2a", 0, 0, 0], ["Re", "6h", 0.8939, 0.7878, 0.25], ["P", "2c", "1/3", "2/3", 0.25]], "relaxed_in": "r²SCAN", "starting_structure": "a calculated one from the Materials Project"}, "ground_state": {"method": "r²SCAN", "program": "dft", "energy_above_hull_meV_per_atom": 20}, "notes_on_the_results": {"notes": ["By their coarse meshes of k-points, the list's energies can be several meV off.", "The magnetic order is undecided, since the lowest states are too close to rank with confidence. One of them has no moments, and the values are for another. DFT often gives a metal weak moments that the real one lacks, so this one's may not be real.", "This is the lowest state found from 12 collinear starts. The list's distances and energies, per Zr, are from rougher runs with fewer k-points, on the structure relaxed from parallel spins. With the full k-points, and relaxed only where that promised a gain, the best other state lies 0.5 meV per Zr higher."]}}